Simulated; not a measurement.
{"formula": "C13H9AlBCl6N", "space_group": "P-1", "property": "orbital make-up of the electronic states", "method": {"name": "r²SCAN+rVV10, with Löwdin's projections of the states", "program": "our DFT code", "known_error": "In our tests on 61 crystals, our DFT code and VASP agreed within 0.05 eV on a centre and 1 point on a share nine times in ten, but another choice of orbitals often changes a share by 10 to 60% of itself, and typically moves a centre by 0.1 eV, or by 0.3 for an early metal's d and 0.7 for a metal's p."}, "notes": ["Our DFT code projects the states on free atoms' orbitals, made orthogonal by Löwdin's method, and our own script averages over energy, so counts and shares are approximate.", "A shell's centre is the mean energy of the middle 80% of its filled states, over all its element's atoms, and its marks are the means around their 10% and 90% points. Its count includes its share of the bonds, so a formally empty shell has one too.", "Energies are from the valence-band top, and states are counted down to −12 eV. A shell may have gaps between its marks, so its centre is a mean and needn't be a level. Weight in a distant band can pull a mark far out, and the centre too.", "The shares of the highest filled and the lowest empty state are means over any states that are degenerate with them. Those within 0.3 eV can differ, since a flatter band nearby can outweigh that state.", "The rest of the states lies in shells that aren't named, such as most elements' outer s, or in no orbital, as between the atoms."], "caution": "Some of these results are doubtful; see the notes after them.", "values": {"filled_shells": {"N 2p": {"electrons_per_atom": 3.5, "centre_eV": -6.78, "lower_mark_eV": -11.3, "upper_mark_eV": -2.0}, "H 1s": {"electrons_per_atom": 0.7, "centre_eV": -5.78, "lower_mark_eV": -9.9, "upper_mark_eV": -3.2}, "Al 3p": {"electrons_per_atom": 0.8, "centre_eV": -3.12, "lower_mark_eV": -3.7, "upper_mark_eV": -2.2}, "B 2p": {"electrons_per_atom": 1.3, "centre_eV": -5.61, "lower_mark_eV": -8.9, "upper_mark_eV": -3.7}, "C 2p": {"electrons_per_atom": 2.8, "centre_eV": -4.95, "lower_mark_eV": -9.8, "upper_mark_eV": -1.2}, "Cl 3p": {"electrons_per_atom": 5.4, "centre_eV": -2.53, "lower_mark_eV": -5.1, "upper_mark_eV": -1.3}}, "shares_within_0.3_eV_of_the_valence_band_top_percent": {"C 2p": 83, "N 2p": 12, "Cl 3p": 4, "the rest": 1}, "shares_within_0.3_eV_of_the_conduction_band_bottom_percent": {"C 2p": 84, "N 2p": 10, "Cl 3p": 2, "B 2p": 2, "the rest": 2}, "shares_of_the_highest_filled_state_percent": {"C 2p": 83, "N 2p": 12, "Cl 3p": 5, "the rest": 1}, "shares_of_the_lowest_empty_state_percent": {"C 2p": 83, "N 2p": 11, "B 2p": 2, "Cl 3p": 2, "the rest": 2}}, "structure": {"cell": {"a": 8.533, "b": 9.503, "c": 11.853, "alpha": 83.7, "beta": 90.59, "gamma": 63.91}, "sites": [["N", "2i", 0.0014, 0.2197, 0.27], ["H", "2i", 0.011, 0.7161, 0.353], ["H", "2i", 0.1637, 0.2191, 0.0772], ["H", "2i", 0.1737, 0.3549, 0.519], ["H", "2i", 0.2482, 0.8724, 0.6765], ["H", "2i", 0.242, 0.8051, 0.3257], ["H", "2i", 0.358, 0.8813, 0.4893], ["H", "2i", 0.36, 0.4234, 0.3918], ["H", "2i", 0.3788, 0.3188, 0.0476], ["H", "2i", 0.4712, 0.4322, 0.2007], ["Al", "2i", 0.3849, 0.2379, 0.7653], ["B", "2i", 0.0844, 0.8071, 0.8311], ["C", "2i", 0.0032, 0.2578, 0.4685], ["C", "2i", 0.0621, 0.789, 0.6246], ["C", "2i", 0.0636, 0.7499, 0.4232], ["C", "2i", 0.1265, 0.3151, 0.4496], ["C", "2i", 0.1291, 0.2695, 0.2521], ["C", "2i", 0.1907, 0.3229, 0.343], ["C", "2i", 0.1941, 0.8379, 0.6076], ["C", "2i", 0.1907, 0.7996, 0.4084], ["C", "2i", 0.2007, 0.267, 0.146], ["C", "2i", 0.2562, 0.843, 0.5015], ["C", "2i", 0.3155, 0.3819, 0.3222], ["C", "2i", 0.3225, 0.324, 0.1294], ["C", "2i", 0.3778, 0.3849, 0.2167], ["Cl", "2i", 0.0532, -0.006, 0.8513], ["Cl", "2i", 0.1367, 0.3169, 0.8396], ["Cl", "2i", 0.2182, 0.6443, 0.926], ["Cl", "2i", 0.3799, 0.4307, 0.6485], ["Cl", "2i", 0.4055, 0.8347, 0.1082], ["Cl", "2i", 0.4274, 0.0482, 0.6675]], "relaxed_in": "r²SCAN+rVV10", "starting_structure": "a measured one from the Crystallography Open Database"}, "ground_state": {"method": "r²SCAN+rVV10", "program": "our DFT code", "energy_above_hull_meV_per_atom": 144, "magnetic_order": "none"}, "notes_on_the_results": {"notes": ["What a shell has below the lowest energy that is counted, as in the 2s bands of N, O and F, is left out, so its count can be short. That limit may run through a band here, so the marks and centres of N 2p may depend on it.", "The remaining notes are on the crystal's structure and ground state.", "In our tests on crystals of molecules, so narrow a gap in r²SCAN+rVV10 was typically 25 to 40% narrower than HSE06's, which may itself be too narrow."]}, "run_times": {"this_property": ["Our DFT code, r²SCAN+rVV10 single point with density of states (62 atoms, 36 k-points, 280-point k-mesh for the density of states): 3.5 min on 16 vCPUs (AMD EPYC)."]}}